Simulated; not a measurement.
{"material": "amorphous Ba₀.₅Zr₀.₅O₁.₂₉N₀.₁₄ on 4H-SiC", "family": "amorphous insulators on GaN and silicon carbide", "design": {"channel": "4H-SiC", "host": "Zr", "guest": "Ba", "share": 0.5, "nitrogen": 0.1}, "what": "one periodic stack of amorphous Ba₀.₅Zr₀.₅O₁.₂₉N₀.₁₄ and 4H-SiC(0001), with two interfaces", "formula": "Ba18Zr18C120H24N6O57Si120", "method": "Quenched from the melt with the learned potential PET-MAD, and partly relaxed in r²SCAN with the channel's inner planes held. The barriers use this stack's line-up, HSE06 edges for the channel, and dielectric-dependent PBE0 edges for the vibrating glass. The channel is two mirrored halves, whose backs are capped with hydrogen and face each other across a gap.", "check_against_measurements": {"summary": "Barriers for holes were compared with 18 photoemission values from three groups, mostly of simple oxides on GaN. A change of insulator within one group's values was 0.63 eV off, against 1.03 eV for predicting no change, but among the metal oxides alone it was hardly better than predicting no change. Barriers for electrons failed the same check (1.6 eV off, no better than no change), and oxynitrides, the interface's own dipole and the other properties are unchecked.", "properties": {"barrier for holes": {"bar": "missed, with an error in a change of 0.63 eV, where 0.5 was allowed and predicting no change gives 1.03", "least_change_taken_as_resolved": "0.65 eV"}}, "failed": {"barrier for electrons": "an error in a change of 1.63 eV, against a bar of 0.50 and 1.60 for predicting no change"}}, "known_limit": "Against 12 measured cases on GaN and SiC, ten of this method's conduction edges were within about 0.8 eV, as often high as low. MgO's was about 3 eV too low, and that of an oxide of Al and Ti 1.5 eV too high. So a change in the barrier for electrons between insulators was no better than predicting none.", "caveats": ["By our own rule, a cell is partly crystallised if its cations' strongest Bragg peak is over half a perfect crystal's. Glassy ones have 0.15 to 0.4 of it, and some lie between.", "The hybrid's gaps of these glasses can miss those of real films by about 2 eV either way. Silica's is 9.9 eV against a measured 8.9 (Afanas'ev and Stesmans, 2000), and MgO's barriers on GaN are 2.3 eV for holes and 0.1 for electrons, against a measured 1.2 and 2.8 (Supardan and colleagues, 2019)."], "quench_ps": 13.8, "partly_crystallised": false, "strongest_bragg_peak_of_the_cations": 0.351, "barriers_ev": {"electrons": 0.429, "holes": 0.911}, "r2scan_gap_at_one_k_point_ev": 1.639, "largest_force_left_ev_angstrom": 0.17, "structure_from_learned_potential": {"lattice_angstrom": [[9.228, 5.328, 0.0], [-9.228, 5.328, 0.0], [0.0, 0.0, 47.206]], "sites_fractional": [["Si", 0.9988, 0.5006, 0.5809], ["Si", 0.1719, 0.8365, 0.5829], ["Si", 0.9978, 0.9988, 0.5827], ["Si", 0.1692, 0.3342, 0.5702], ["Si", 0.3245, 0.6599, 0.5823], ["Si", 0.3385, 0.174, 0.5822], ["Si", 0.5013, 0.5018, 0.5799], ["Si", 0.6643, 0.8335, 0.582], ["Si", 0.5079, 0.0125, 0.5822], ["Si", 0.6683, 0.3416, 0.5791], ["Si", 0.8395, 0.6707, 0.5802], ["Si", 0.8334, 0.1651, 0.5808], ["C", 0.1651, 0.6672, 0.5677], ["C", 0.3373, 0.0057, 0.5689], ["C", 0.167, 0.165, 0.5677], ["C", 0.3358, 0.5028, 0.566], ["C", 0.4965, 0.8343, 0.5697], ["C", 0.5005, 0.3361, 0.5664], ["C", 0.669, 0.6694, 0.5677], ["C", 0.832, 0.999, 0.568], ["C", 0.6722, 0.1738, 0.567], ["C", 0.8358, 0.5037, 0.5665], ["C", 0.0052, 0.8377, 0.5679], ["C", 0.0004, 0.3332, 0.567], ["Si", 0.1664, 0.6676, 0.5278], ["Si", 0.3342, 0.0008, 0.5282], ["Si", 0.1666, 0.1647, 0.5266], ["Si", 0.3348, 0.5018, 0.526], ["Si", 0.499, 0.8338, 0.5284], ["Si", 0.5002, 0.3333, 0.5269], ["Si", 0.6676, 0.6675, 0.5275], ["Si", 0.8324, 0.9989, 0.5277], ["Si", 0.6671, 0.1673, 0.5272], ["Si", 0.834, 0.5013, 0.5269], ["Si", 0.0009, 0.834, 0.5278], ["Si", 0.9988, 0.3332, 0.5262], ["C", 0.1667, 0.5, 0.514], ["C", 0.3333, 0.8333, 0.514], ["C", 0.1667, 1.0, 0.514], ["C", 0.3333, 0.3333, 0.514], ["C", 0.5, 0.6667, 0.514], ["C", 0.5, 0.1667, 0.514], ["C", 0.6667, 0.5, 0.514], ["C", 0.8333, 0.8333, 0.514], ["C", 0.6667, 1.0, 0.514], ["C", 0.8333, 0.3333, 0.514], ["C", 0.0, 0.6667, 0.514], ["C", 0.0, 0.1667, 0.514], ["Si", 0.1667, 0.5, 0.4738], ["Si", 0.3333, 0.8333, 0.4738], ["Si", 0.1667, 1.0, 0.4738], ["Si", 0.3333, 0.3333, 0.4738], ["Si", 0.5, 0.6667, 0.4738], ["Si", 0.5, 0.1667, 0.4738], ["Si", 0.6667, 0.5, 0.4738], ["Si", 0.8333, 0.8333, 0.4738], ["Si", 0.6667, 1.0, 0.4738], ["Si", 0.8333, 0.3333, 0.4738], ["Si", 0.0, 0.6667, 0.4738], ["Si", 0.0, 0.1667, 0.4738], ["C", 0.1667, 0.6667, 0.4605], ["C", 0.3333, 0.0, 0.4605], ["C", 0.1667, 0.1667, 0.4605], ["C", 0.3333, 0.5, 0.4605], ["C", 0.5, 0.8333, 0.4605], ["C", 0.5, 0.3333, 0.4605], ["C", 0.6667, 0.6667, 0.4605], ["C", 0.8333, 0.0, 0.4605], ["C", 0.6667, 0.1667, 0.4605], ["C", 0.8333, 0.5, 0.4605], ["C", 0.0, 0.8333, 0.4605], ["C", 0.0, 0.3333, 0.4605], ["Si", 0.1667, 0.6667, 0.4205], ["Si", 0.3333, 0.0, 0.4205], ["Si", 0.1667, 0.1667, 0.4205], ["Si", 0.3333, 0.5, 0.4205], ["Si", 0.5, 0.8333, 0.4205], ["Si", 0.5, 0.3333, 0.4205], ["Si", 0.6667, 0.6667, 0.4205], ["Si", 0.8333, 0.0, 0.4205], ["Si", 0.6667, 0.1667, 0.4205], ["Si", 0.8333, 0.5, 0.4205], ["Si", 0.0, 0.8333, 0.4205], ["Si", 0.0, 0.3333, 0.4205], ["C", 1.0, 0.5, 0.4073], ["C", 0.1667, 0.8333, 0.4073], ["C", 0.0, 0.0, 0.4073], ["C", 0.1667, 0.3333, 0.4073], ["C", 0.3333, 0.6667, 0.4073], ["C", 0.3333, 0.1667, 0.4073], ["C", 0.5, 0.5, 0.4073], ["C", 0.6667, 0.8333, 0.4073], ["C", 0.5, 1.0, 0.4073], ["C", 0.6667, 0.3333, 0.4073], ["C", 0.8333, 0.6667, 0.4073], ["C", 0.8333, 0.1667, 0.4073], ["Si", 1.0, 0.5, 0.3672], ["Si", 0.1667, 0.8333, 0.3672], ["Si", 0.0, 0.0, 0.3672], ["Si", 0.1667, 0.3333, 0.3672], ["Si", 0.3333, 0.6667, 0.3672], ["Si", 0.3333, 0.1667, 0.3672], ["Si", 0.5, 0.5, 0.3672], ["Si", 0.6667, 0.8333, 0.3672], ["Si", 0.5, 1.0, 0.3672], ["Si", 0.6667, 0.3333, 0.3672], ["Si", 0.8333, 0.6667, 0.3672], ["Si", 0.8333, 0.1667, 0.3672], ["C", 0.1667, 0.6667, 0.3538], ["C", 0.3333, 0.0, 0.3538], ["C", 0.1667, 0.1667, 0.3538], ["C", 0.3333, 0.5, 0.3538], ["C", 0.5, 0.8333, 0.3538], ["C", 0.5, 0.3333, 0.3538], ["C", 0.6667, 0.6667, 0.3538], ["C", 0.8333, 0.0, 0.3538], ["C", 0.6667, 0.1667, 0.3538], ["C", 0.8333, 0.5, 0.3538], ["C", 0.0, 0.8333, 0.3538], ["C", 0.0, 0.3333, 0.3538], ["H", 0.1667, 0.6667, 0.3311], ["H", 0.3333, 0.0, 0.3311], ["H", 0.1667, 0.1667, 0.3311], ["H", 0.3333, 0.5, 0.3311], ["H", 0.5, 0.8333, 0.3311], ["H", 0.5, 0.3333, 0.3311], ["H", 0.6667, 0.6667, 0.3311], ["H", 0.8333, 0.0, 0.3311], ["H", 0.6667, 0.1667, 0.3311], ["H", 0.8333, 0.5, 0.3311], ["H", 0.0, 0.8333, 0.3311], ["H", 0.0, 0.3333, 0.3311], ["Si", 0.9965, 0.5023, 0.9993], ["Si", 0.1667, 0.836, 0.0074], ["Si", 0.0002, 0.006, 0.9981], ["Si", 0.1601, 0.3306, 0.9981], ["Si", 0.3378, 0.6765, 0.9978], ["Si", 0.3352, 0.1711, 0.9999], ["Si", 0.5007, 0.503, 0.9989], ["Si", 0.668, 0.8375, 0.0002], ["Si", 0.501, 0.0033, 1.0], ["Si", 0.6675, 0.3388, 0.0017], ["Si", 0.8289, 0.6674, 0.9994], ["Si", 0.8312, 0.172, 1.0], ["C", 0.1667, 0.6679, 0.0128], ["C", 0.3338, 0.003, 0.0136], ["C", 0.1666, 0.1682, 0.0127], ["C", 0.3311, 0.5026, 0.0108], ["C", 0.5009, 0.8374, 0.0136], ["C", 0.4997, 0.3375, 0.0138], ["C", 0.6656, 0.6688, 0.0134], ["C", 0.8353, 0.0055, 0.0129], ["C", 0.6651, 0.17, 0.0138], ["C", 0.8342, 0.5054, 0.0139], ["C", 0.9981, 0.8364, 0.0123], ["C", 0.9987, 0.3373, 0.0131], ["Si", 0.1669, 0.6657, 0.0537], ["Si", 0.3342, 0.0011, 0.0542], ["Si", 0.1664, 0.1674, 0.0528], ["Si", 0.3332, 0.5005, 0.0521], ["Si", 0.5004, 0.8337, 0.0532], ["Si", 0.4998, 0.3347, 0.0534], ["Si", 0.6659, 0.6663, 0.0532], ["Si", 0.834, 0.0016, 0.053], ["Si", 0.6668, 0.1669, 0.0535], ["Si", 0.8333, 0.5007, 0.0535], ["Si", 0.9988, 0.834, 0.0537], ["Si", 0.9997, 0.3338, 0.053], ["C", 0.1667, 0.5, 0.0666], ["C", 0.3333, 0.8333, 0.0666], ["C", 0.1667, 1.0, 0.0666], ["C", 0.3333, 0.3333, 0.0666], ["C", 0.5, 0.6667, 0.0666], ["C", 0.5, 0.1667, 0.0666], ["C", 0.6667, 0.5, 0.0666], ["C", 0.8333, 0.8333, 0.0666], ["C", 0.6667, 1.0, 0.0666], ["C", 0.8333, 0.3333, 0.0666], ["C", 0.0, 0.6667, 0.0666], ["C", 0.0, 0.1667, 0.0666], ["Si", 0.1667, 0.5, 0.1067], ["Si", 0.3333, 0.8333, 0.1067], ["Si", 0.1667, 1.0, 0.1067], ["Si", 0.3333, 0.3333, 0.1067], ["Si", 0.5, 0.6667, 0.1067], ["Si", 0.5, 0.1667, 0.1067], ["Si", 0.6667, 0.5, 0.1067], ["Si", 0.8333, 0.8333, 0.1067], ["Si", 0.6667, 1.0, 0.1067], ["Si", 0.8333, 0.3333, 0.1067], ["Si", 0.0, 0.6667, 0.1067], ["Si", 0.0, 0.1667, 0.1067], ["C", 0.1667, 0.6667, 0.12], ["C", 0.3333, 0.0, 0.12], ["C", 0.1667, 0.1667, 0.12], ["C", 0.3333, 0.5, 0.12], ["C", 0.5, 0.8333, 0.12], ["C", 0.5, 0.3333, 0.12], ["C", 0.6667, 0.6667, 0.12], ["C", 0.8333, 0.0, 0.12], ["C", 0.6667, 0.1667, 0.12], ["C", 0.8333, 0.5, 0.12], ["C", 0.0, 0.8333, 0.12], ["C", 0.0, 0.3333, 0.12], ["Si", 0.1667, 0.6667, 0.16], ["Si", 0.3333, 0.0, 0.16], ["Si", 0.1667, 0.1667, 0.16], ["Si", 0.3333, 0.5, 0.16], ["Si", 0.5, 0.8333, 0.16], ["Si", 0.5, 0.3333, 0.16], ["Si", 0.6667, 0.6667, 0.16], ["Si", 0.8333, 0.0, 0.16], ["Si", 0.6667, 0.1667, 0.16], ["Si", 0.8333, 0.5, 0.16], ["Si", 0.0, 0.8333, 0.16], ["Si", 0.0, 0.3333, 0.16], ["C", 1.0, 0.5, 0.1732], ["C", 0.1667, 0.8333, 0.1732], ["C", 0.0, 0.0, 0.1732], ["C", 0.1667, 0.3333, 0.1732], ["C", 0.3333, 0.6667, 0.1732], ["C", 0.3333, 0.1667, 0.1732], ["C", 0.5, 0.5, 0.1732], ["C", 0.6667, 0.8333, 0.1732], ["C", 0.5, 1.0, 0.1732], ["C", 0.6667, 0.3333, 0.1732], ["C", 0.8333, 0.6667, 0.1732], ["C", 0.8333, 0.1667, 0.1732], ["Si", 1.0, 0.5, 0.2133], ["Si", 0.1667, 0.8333, 0.2133], ["Si", 0.0, 0.0, 0.2133], ["Si", 0.1667, 0.3333, 0.2133], ["Si", 0.3333, 0.6667, 0.2133], ["Si", 0.3333, 0.1667, 0.2133], ["Si", 0.5, 0.5, 0.2133], ["Si", 0.6667, 0.8333, 0.2133], ["Si", 0.5, 1.0, 0.2133], ["Si", 0.6667, 0.3333, 0.2133], ["Si", 0.8333, 0.6667, 0.2133], ["Si", 0.8333, 0.1667, 0.2133], ["C", 0.1667, 0.6667, 0.2267], ["C", 0.3333, 0.0, 0.2267], ["C", 0.1667, 0.1667, 0.2267], ["C", 0.3333, 0.5, 0.2267], ["C", 0.5, 0.8333, 0.2267], ["C", 0.5, 0.3333, 0.2267], ["C", 0.6667, 0.6667, 0.2267], ["C", 0.8333, 0.0, 0.2267], ["C", 0.6667, 0.1667, 0.2267], ["C", 0.8333, 0.5, 0.2267], ["C", 0.0, 0.8333, 0.2267], ["C", 0.0, 0.3333, 0.2267], ["H", 0.1667, 0.6667, 0.2494], ["H", 0.3333, 0.0, 0.2494], ["H", 0.1667, 0.1667, 0.2494], ["H", 0.3333, 0.5, 0.2494], ["H", 0.5, 0.8333, 0.2494], ["H", 0.5, 0.3333, 0.2494], ["H", 0.6667, 0.6667, 0.2494], ["H", 0.8333, 0.0, 0.2494], ["H", 0.6667, 0.1667, 0.2494], ["H", 0.8333, 0.5, 0.2494], ["H", 0.0, 0.8333, 0.2494], ["H", 0.0, 0.3333, 0.2494], ["O", 0.5661, 0.2351, 0.6654], ["Ba", 0.4877, 0.0998, 0.712], ["O", 0.6653, 0.3369, 0.748], ["O", 0.1933, 0.6972, 0.8795], ["O", 0.2845, 0.4724, 0.8399], ["O", 0.9815, 0.3236, 0.9177], ["N", 0.8291, 0.8698, 0.7949], ["Ba", 0.2768, 0.5022, 0.9278], ["O", 0.0377, 0.1111, 0.898], ["Zr", 0.4811, 0.4985, 0.8193], ["N", 0.1911, 0.4519, 0.7229], ["O", 0.9828, 0.476, 0.6145], ["O", 0.9913, 0.229, 0.8278], ["O", 0.8263, 0.1818, 0.9652], ["Ba", 0.0127, 0.4278, 0.8675], ["Zr", 0.8581, 0.9869, 0.7059], ["O", 0.8516, 0.6753, 0.615], ["Zr", 0.5767, 0.9106, 0.9387], ["N", 0.9994, 0.1166, 0.7375], ["O", 0.8845, 0.3629, 0.6659], ["Ba", 0.3679, 0.7324, 0.721], ["O", 0.3617, 0.2601, 0.7352], ["O", 0.677, 0.3511, 0.9672], ["Ba", 0.6141, 0.5251, 0.7157], ["Zr", 0.7683, 0.5728, 0.8798], ["O", 0.5377, 0.0469, 0.6162], ["Zr", 0.9526, 0.1323, 0.9352], ["Zr", 0.8297, 0.3599, 0.9356], ["O", 0.6375, 0.6117, 0.8495], ["O", 0.4114, 0.0805, 0.7781], ["O", 0.5852, 0.9973, 0.8233], ["Ba", 0.0725, 0.7718, 0.9343], ["O", 0.5303, 0.736, 0.9138], ["N", 0.3039, 0.3056, 0.7957], ["Zr", 0.1916, 0.2714, 0.7132], ["O", 0.9453, 0.7279, 0.8539], ["O", 0.7553, 0.0312, 0.9158], ["Zr", 0.1892, 0.2493, 0.8309], ["O", 0.3636, 0.2886, 0.8582], ["O", 0.2891, 0.8572, 0.6867], ["O", 0.0322, 0.1641, 0.6821], ["O", 0.9882, 0.5091, 0.9649], ["O", 0.182, 0.8357, 0.6172], ["Ba", 0.4395, 0.833, 0.6462], ["O", 0.5132, 0.5011, 0.9637], ["O", 0.9994, 0.0045, 0.6167], ["N", 0.6707, 0.8374, 0.9644], ["O", 0.47, 0.678, 0.8029], ["Zr", 0.6526, 0.7711, 0.7724], ["O", 0.3282, 0.2887, 0.9186], ["Ba", 0.8939, 0.3203, 0.7163], ["Zr", 0.5062, 0.3168, 0.9383], ["O", 0.3002, 0.6241, 0.6157], ["O", 0.1339, 0.3071, 0.9642], ["Ba", 0.1759, 0.0217, 0.6553], ["Zr", 0.4887, 0.2966, 0.7721], ["Zr", 0.499, 0.3743, 0.6461], ["Ba", 0.1058, 0.3258, 0.6389], ["O", 0.9969, 0.0058, 0.9635], ["Ba", 0.0209, 0.6412, 0.6537], ["Zr", 0.6839, 0.6889, 0.9353], ["Zr", 0.7251, 0.2456, 0.6397], ["O", 0.4899, 0.4983, 0.6138], ["O", 0.6106, 0.5026, 0.9118], ["O", 0.3565, 0.1718, 0.9663], ["O", 0.34, 0.699, 0.9639], ["O", 0.5759, 0.9171, 0.7642], ["O", 0.7164, 0.7927, 0.73], ["Ba", 0.8285, 0.5918, 0.8061], ["O", 0.8927, 0.5283, 0.9092], ["O", 0.4992, 0.0049, 0.9658], ["O", 0.334, 0.315, 0.6739], ["O", 0.6653, 0.3569, 0.6142], ["O", 0.6614, 0.828, 0.6171], ["O", 0.7142, 0.0505, 0.6987], ["Ba", 0.5522, 0.1915, 0.8521], ["O", 0.8381, 0.7663, 0.9057], ["O", 0.5789, 0.366, 0.8117], ["O", 0.2623, 0.9799, 0.8929], ["Ba", 0.4404, 0.7479, 0.8575], ["O", 0.8276, 0.6754, 0.9648], ["Zr", 0.1593, 0.8411, 0.859], ["Ba", 0.8046, 0.1263, 0.7889], ["Ba", 0.2053, 0.4952, 0.7798], ["O", 0.5891, 0.5486, 0.7756], ["O", 0.8385, 0.1728, 0.6154], ["Ba", 0.1014, 0.0037, 0.7722], ["O", 0.893, 0.8599, 0.6751], ["O", 0.2606, 0.7491, 0.7681], ["O", 0.2817, 0.8534, 0.8273], ["O", 0.1276, 0.0371, 0.8472], ["O", 0.7844, 0.4308, 0.8543], ["O", 0.6262, 0.2518, 0.916], ["Ba", 0.8513, 0.93, 0.8569], ["Zr", 0.2343, 0.1487, 0.8882], ["N", 0.6435, 0.5686, 0.6637], ["Zr", 0.4213, 0.9061, 0.7916], ["Zr", 0.7623, 0.7499, 0.6428], ["O", 0.3416, 0.1973, 0.6163]]}, "structure_after_r2scan": {"lattice_angstrom": [[9.228, 5.328, 0.0], [-9.228, 5.328, 0.0], [0.0, 0.0, 47.206]], "sites_fractional": [["Si", 0.9921, 0.4944, 0.5806], ["Si", 0.1687, 0.8349, 0.5823], ["Si", 0.9979, 0.9993, 0.5824], ["Si", 0.1681, 0.3339, 0.5709], ["Si", 0.3226, 0.6608, 0.5832], ["Si", 0.3356, 0.1708, 0.5818], ["Si", 0.4987, 0.4986, 0.5804], ["Si", 0.6649, 0.8302, 0.5821], ["Si", 0.5055, 0.0101, 0.5825], ["Si", 0.6644, 0.3396, 0.5786], ["Si", 0.838, 0.6676, 0.5803], ["Si", 0.8309, 0.161, 0.5804], ["C", 0.1612, 0.6636, 0.5681], ["C", 0.3352, 0.0032, 0.5685], ["C", 0.166, 0.1652, 0.5673], ["C", 0.3341, 0.5028, 0.5668], ["C", 0.4964, 0.8327, 0.5701], ["C", 0.4972, 0.3337, 0.5662], ["C", 0.6672, 0.666, 0.5679], ["C", 0.8307, 0.9964, 0.5677], ["C", 0.6702, 0.1721, 0.5671], ["C", 0.8327, 0.5013, 0.5661], ["C", 0.0025, 0.8361, 0.5678], ["C", 0.9984, 0.3303, 0.5668], ["Si", 0.1656, 0.6667, 0.528], ["Si", 0.3341, 0.0006, 0.5282], ["Si", 0.1665, 0.165, 0.5266], ["Si", 0.3345, 0.5017, 0.5264], ["Si", 0.4988, 0.8334, 0.5287], ["Si", 0.4997, 0.333, 0.5269], ["Si", 0.6673, 0.6666, 0.5277], ["Si", 0.8321, 0.9983, 0.5277], ["Si", 0.6668, 0.167, 0.5273], ["Si", 0.8335, 0.5011, 0.5268], ["Si", 0.0003, 0.8337, 0.5279], ["Si", 0.9988, 0.3327, 0.5262], ["C", 0.1667, 0.5, 0.514], ["C", 0.3333, 0.8333, 0.514], ["C", 0.1667, 1.0, 0.514], ["C", 0.3333, 0.3333, 0.514], ["C", 0.5, 0.6667, 0.514], ["C", 0.5, 0.1667, 0.514], ["C", 0.6667, 0.5, 0.514], ["C", 0.8333, 0.8333, 0.514], ["C", 0.6667, 1.0, 0.514], ["C", 0.8333, 0.3333, 0.514], ["C", 0.0, 0.6667, 0.514], ["C", 0.0, 0.1667, 0.514], ["Si", 0.1667, 0.5, 0.4738], ["Si", 0.3333, 0.8333, 0.4738], ["Si", 0.1667, 1.0, 0.4738], ["Si", 0.3333, 0.3333, 0.4738], ["Si", 0.5, 0.6667, 0.4738], ["Si", 0.5, 0.1667, 0.4738], ["Si", 0.6667, 0.5, 0.4738], ["Si", 0.8333, 0.8333, 0.4738], ["Si", 0.6667, 1.0, 0.4738], ["Si", 0.8333, 0.3333, 0.4738], ["Si", 0.0, 0.6667, 0.4738], ["Si", 0.0, 0.1667, 0.4738], ["C", 0.1667, 0.6667, 0.4605], ["C", 0.3333, 0.0, 0.4605], ["C", 0.1667, 0.1667, 0.4605], ["C", 0.3333, 0.5, 0.4605], ["C", 0.5, 0.8333, 0.4605], ["C", 0.5, 0.3333, 0.4605], ["C", 0.6667, 0.6667, 0.4605], ["C", 0.8333, 0.0, 0.4605], ["C", 0.6667, 0.1667, 0.4605], ["C", 0.8333, 0.5, 0.4605], ["C", 0.0, 0.8333, 0.4605], ["C", 0.0, 0.3333, 0.4605], ["Si", 0.1667, 0.6667, 0.4205], ["Si", 0.3333, 0.0, 0.4205], ["Si", 0.1667, 0.1667, 0.4205], ["Si", 0.3333, 0.5, 0.4205], ["Si", 0.5, 0.8333, 0.4205], ["Si", 0.5, 0.3333, 0.4205], ["Si", 0.6667, 0.6667, 0.4205], ["Si", 0.8333, 0.0, 0.4205], ["Si", 0.6667, 0.1667, 0.4205], ["Si", 0.8333, 0.5, 0.4205], ["Si", 0.0, 0.8333, 0.4205], ["Si", 0.0, 0.3333, 0.4205], ["C", 1.0, 0.5, 0.4073], ["C", 0.1667, 0.8333, 0.4073], ["C", 0.0, 0.0, 0.4073], ["C", 0.1667, 0.3333, 0.4073], ["C", 0.3333, 0.6667, 0.4073], ["C", 0.3333, 0.1667, 0.4073], ["C", 0.5, 0.5, 0.4073], ["C", 0.6667, 0.8333, 0.4073], ["C", 0.5, 1.0, 0.4073], ["C", 0.6667, 0.3333, 0.4073], ["C", 0.8333, 0.6667, 0.4073], ["C", 0.8333, 0.1667, 0.4073], ["Si", 1.0, 0.5, 0.3672], ["Si", 0.1667, 0.8333, 0.3672], ["Si", 0.0, 0.0, 0.3672], ["Si", 0.1667, 0.3333, 0.3672], ["Si", 0.3333, 0.6667, 0.3672], ["Si", 0.3333, 0.1667, 0.3672], ["Si", 0.5, 0.5, 0.3672], ["Si", 0.6667, 0.8333, 0.3672], ["Si", 0.5, 1.0, 0.3672], ["Si", 0.6667, 0.3333, 0.3672], ["Si", 0.8333, 0.6667, 0.3672], ["Si", 0.8333, 0.1667, 0.3672], ["C", 0.1667, 0.6667, 0.3538], ["C", 0.3333, 0.0, 0.3538], ["C", 0.1667, 0.1667, 0.3538], ["C", 0.3333, 0.5, 0.3538], ["C", 0.5, 0.8333, 0.3538], ["C", 0.5, 0.3333, 0.3538], ["C", 0.6667, 0.6667, 0.3538], ["C", 0.8333, 0.0, 0.3538], ["C", 0.6667, 0.1667, 0.3538], ["C", 0.8333, 0.5, 0.3538], ["C", 0.0, 0.8333, 0.3538], ["C", 0.0, 0.3333, 0.3538], ["H", 0.1667, 0.6667, 0.3311], ["H", 0.3333, 0.0, 0.3311], ["H", 0.1667, 0.1667, 0.3311], ["H", 0.3333, 0.5, 0.3311], ["H", 0.5, 0.8333, 0.3311], ["H", 0.5, 0.3333, 0.3311], ["H", 0.6667, 0.6667, 0.3311], ["H", 0.8333, 0.0, 0.3311], ["H", 0.6667, 0.1667, 0.3311], ["H", 0.8333, 0.5, 0.3311], ["H", 0.0, 0.8333, 0.3311], ["H", 0.0, 0.3333, 0.3311], ["Si", 0.9959, 0.4969, 0.9993], ["Si", 0.1675, 0.8339, 0.0084], ["Si", 0.001, 0.0024, 0.9983], ["Si", 0.16, 0.3262, 0.998], ["Si", 0.3378, 0.6731, 0.9973], ["Si", 0.3349, 0.1676, 0.0001], ["Si", 0.5006, 0.4988, 0.9986], ["Si", 0.6684, 0.8333, 0.9999], ["Si", 0.5019, 0.9999, 0.9997], ["Si", 0.6678, 0.3348, 0.0016], ["Si", 0.8292, 0.6633, 0.9994], ["Si", 0.832, 0.1678, 0.0001], ["C", 0.1664, 0.6651, 0.0124], ["C", 0.335, 0.0005, 0.0137], ["C", 0.1671, 0.1652, 0.0129], ["C", 0.3313, 0.4996, 0.0104], ["C", 0.5012, 0.834, 0.0134], ["C", 0.5002, 0.3342, 0.0137], ["C", 0.6656, 0.6651, 0.0133], ["C", 0.8352, 0.0015, 0.013], ["C", 0.6657, 0.1668, 0.0137], ["C", 0.8342, 0.5016, 0.0139], ["C", 0.9984, 0.8331, 0.0124], ["C", 0.9993, 0.3336, 0.0132], ["Si", 0.1667, 0.6653, 0.0537], ["Si", 0.3344, 0.0007, 0.0542], ["Si", 0.1664, 0.1669, 0.0528], ["Si", 0.3333, 0.4999, 0.0518], ["Si", 0.5006, 0.8331, 0.0529], ["Si", 0.4998, 0.3342, 0.0533], ["Si", 0.6657, 0.6655, 0.053], ["Si", 0.8339, 0.0009, 0.0529], ["Si", 0.6668, 0.1662, 0.0533], ["Si", 0.833, 0.4999, 0.0534], ["Si", 0.9988, 0.8334, 0.0538], ["Si", 0.9995, 0.333, 0.0529], ["C", 0.1667, 0.5, 0.0666], ["C", 0.3333, 0.8333, 0.0666], ["C", 0.1667, 1.0, 0.0666], ["C", 0.3333, 0.3333, 0.0666], ["C", 0.5, 0.6667, 0.0666], ["C", 0.5, 0.1667, 0.0666], ["C", 0.6667, 0.5, 0.0666], ["C", 0.8333, 0.8333, 0.0666], ["C", 0.6667, 1.0, 0.0666], ["C", 0.8333, 0.3333, 0.0666], ["C", 0.0, 0.6667, 0.0666], ["C", 0.0, 0.1667, 0.0666], ["Si", 0.1667, 0.5, 0.1067], ["Si", 0.3333, 0.8333, 0.1067], ["Si", 0.1667, 1.0, 0.1067], ["Si", 0.3333, 0.3333, 0.1067], ["Si", 0.5, 0.6667, 0.1067], ["Si", 0.5, 0.1667, 0.1067], ["Si", 0.6667, 0.5, 0.1067], ["Si", 0.8333, 0.8333, 0.1067], ["Si", 0.6667, 1.0, 0.1067], ["Si", 0.8333, 0.3333, 0.1067], ["Si", 0.0, 0.6667, 0.1067], ["Si", 0.0, 0.1667, 0.1067], ["C", 0.1667, 0.6667, 0.12], ["C", 0.3333, 0.0, 0.12], ["C", 0.1667, 0.1667, 0.12], ["C", 0.3333, 0.5, 0.12], ["C", 0.5, 0.8333, 0.12], ["C", 0.5, 0.3333, 0.12], ["C", 0.6667, 0.6667, 0.12], ["C", 0.8333, 0.0, 0.12], ["C", 0.6667, 0.1667, 0.12], ["C", 0.8333, 0.5, 0.12], ["C", 0.0, 0.8333, 0.12], ["C", 0.0, 0.3333, 0.12], ["Si", 0.1667, 0.6667, 0.16], ["Si", 0.3333, 0.0, 0.16], ["Si", 0.1667, 0.1667, 0.16], ["Si", 0.3333, 0.5, 0.16], ["Si", 0.5, 0.8333, 0.16], ["Si", 0.5, 0.3333, 0.16], ["Si", 0.6667, 0.6667, 0.16], ["Si", 0.8333, 0.0, 0.16], ["Si", 0.6667, 0.1667, 0.16], ["Si", 0.8333, 0.5, 0.16], ["Si", 0.0, 0.8333, 0.16], ["Si", 0.0, 0.3333, 0.16], ["C", 1.0, 0.5, 0.1732], ["C", 0.1667, 0.8333, 0.1732], ["C", 0.0, 0.0, 0.1732], ["C", 0.1667, 0.3333, 0.1732], ["C", 0.3333, 0.6667, 0.1732], ["C", 0.3333, 0.1667, 0.1732], ["C", 0.5, 0.5, 0.1732], ["C", 0.6667, 0.8333, 0.1732], ["C", 0.5, 1.0, 0.1732], ["C", 0.6667, 0.3333, 0.1732], ["C", 0.8333, 0.6667, 0.1732], ["C", 0.8333, 0.1667, 0.1732], ["Si", 1.0, 0.5, 0.2133], ["Si", 0.1667, 0.8333, 0.2133], ["Si", 0.0, 0.0, 0.2133], ["Si", 0.1667, 0.3333, 0.2133], ["Si", 0.3333, 0.6667, 0.2133], ["Si", 0.3333, 0.1667, 0.2133], ["Si", 0.5, 0.5, 0.2133], ["Si", 0.6667, 0.8333, 0.2133], ["Si", 0.5, 1.0, 0.2133], ["Si", 0.6667, 0.3333, 0.2133], ["Si", 0.8333, 0.6667, 0.2133], ["Si", 0.8333, 0.1667, 0.2133], ["C", 0.1667, 0.6667, 0.2267], ["C", 0.3333, 0.0, 0.2267], ["C", 0.1667, 0.1667, 0.2267], ["C", 0.3333, 0.5, 0.2267], ["C", 0.5, 0.8333, 0.2267], ["C", 0.5, 0.3333, 0.2267], ["C", 0.6667, 0.6667, 0.2267], ["C", 0.8333, 0.0, 0.2267], ["C", 0.6667, 0.1667, 0.2267], ["C", 0.8333, 0.5, 0.2267], ["C", 0.0, 0.8333, 0.2267], ["C", 0.0, 0.3333, 0.2267], ["H", 0.1667, 0.6667, 0.2494], ["H", 0.3333, 0.0, 0.2494], ["H", 0.1667, 0.1667, 0.2494], ["H", 0.3333, 0.5, 0.2494], ["H", 0.5, 0.8333, 0.2494], ["H", 0.5, 0.3333, 0.2494], ["H", 0.6667, 0.6667, 0.2494], ["H", 0.8333, 0.0, 0.2494], ["H", 0.6667, 0.1667, 0.2494], ["H", 0.8333, 0.5, 0.2494], ["H", 0.0, 0.8333, 0.2494], ["H", 0.0, 0.3333, 0.2494], ["O", 0.5892, 0.2407, 0.6653], ["Ba", 0.4863, 0.0808, 0.7104], ["O", 0.6623, 0.2976, 0.7481], ["O", 0.1935, 0.6656, 0.8809], ["O", 0.2775, 0.4301, 0.8408], ["O", 0.982, 0.3089, 0.918], ["N", 0.8224, 0.8287, 0.7957], ["Ba", 0.2759, 0.489, 0.9279], ["O", 0.0371, 0.0934, 0.8979], ["Zr", 0.4738, 0.4542, 0.821], ["N", 0.192, 0.4197, 0.7249], ["O", 0.9595, 0.4545, 0.614], ["O", 0.9862, 0.194, 0.8266], ["O", 0.8278, 0.1734, 0.9654], ["Ba", 0.0101, 0.3934, 0.8671], ["Zr", 0.855, 0.9525, 0.7077], ["O", 0.8515, 0.666, 0.6151], ["Zr", 0.5714, 0.8958, 0.9388], ["N", 0.0003, 0.0796, 0.7386], ["O", 0.9035, 0.3583, 0.6663], ["Ba", 0.3672, 0.7028, 0.7224], ["O", 0.3602, 0.2251, 0.7354], ["O", 0.677, 0.3434, 0.967], ["Ba", 0.6112, 0.4893, 0.716], ["Zr", 0.7666, 0.5432, 0.8807], ["O", 0.5346, 0.0436, 0.6163], ["Zr", 0.9517, 0.118, 0.935], ["Zr", 0.8271, 0.3411, 0.9364], ["O", 0.6351, 0.5751, 0.8495], ["O", 0.4051, 0.0405, 0.7771], ["O", 0.5765, 0.9576, 0.8236], ["Ba", 0.071, 0.7465, 0.9351], ["O", 0.5322, 0.7229, 0.9136], ["N", 0.2968, 0.2618, 0.7961], ["Zr", 0.1889, 0.2385, 0.7147], ["O", 0.9442, 0.6941, 0.8551], ["O", 0.7524, 0.0214, 0.9163], ["Zr", 0.1815, 0.209, 0.8312], ["O", 0.3631, 0.2528, 0.8576], ["O", 0.295, 0.8333, 0.6861], ["O", 0.0267, 0.139, 0.6835], ["O", 0.9882, 0.498, 0.9649], ["O", 0.177, 0.836, 0.6164], ["Ba", 0.472, 0.8416, 0.6477], ["O", 0.5114, 0.4927, 0.9635], ["O", 0.0067, 0.0139, 0.6163], ["N", 0.6718, 0.8292, 0.9641], ["O", 0.4611, 0.6319, 0.8037], ["Zr", 0.6444, 0.7272, 0.7735], ["O", 0.3279, 0.2707, 0.9172], ["Ba", 0.8939, 0.29, 0.7159], ["Zr", 0.5045, 0.304, 0.9383], ["O", 0.2983, 0.6337, 0.617], ["O", 0.1342, 0.2987, 0.9643], ["Ba", 0.1716, 0.0053, 0.6549], ["Zr", 0.4862, 0.2589, 0.7726], ["Zr", 0.4955, 0.3575, 0.6456], ["Ba", 0.0994, 0.291, 0.6401], ["O", 0.9976, 0.9971, 0.9638], ["Ba", 0.0606, 0.6391, 0.6527], ["Zr", 0.6844, 0.6768, 0.9352], ["Zr", 0.75, 0.2659, 0.6376], ["O", 0.4857, 0.4909, 0.6143], ["O", 0.6093, 0.4883, 0.9124], ["O", 0.3534, 0.1642, 0.9665], ["O", 0.3392, 0.6945, 0.9632], ["O", 0.5641, 0.8704, 0.765], ["O", 0.7132, 0.7568, 0.7309], ["Ba", 0.8243, 0.5583, 0.8075], ["O", 0.8935, 0.5102, 0.9101], ["O", 0.5011, 0.9992, 0.9654], ["O", 0.3313, 0.2823, 0.6744], ["O", 0.6584, 0.355, 0.6134], ["O", 0.669, 0.8208, 0.617], ["O", 0.7119, 0.0172, 0.701], ["Ba", 0.5523, 0.1563, 0.8534], ["O", 0.8374, 0.7463, 0.9053], ["O", 0.5742, 0.3254, 0.8123], ["O", 0.2591, 0.9513, 0.8943], ["Ba", 0.4372, 0.7121, 0.8572], ["O", 0.8293, 0.6681, 0.9649], ["Zr", 0.1576, 0.8088, 0.8604], ["Ba", 0.7987, 0.082, 0.7878], ["Ba", 0.1961, 0.4553, 0.7815], ["O", 0.586, 0.5078, 0.776], ["O", 0.835, 0.1617, 0.6152], ["Ba", 0.102, 0.9648, 0.7733], ["O", 0.8944, 0.8362, 0.675], ["O", 0.25, 0.7106, 0.7691], ["O", 0.2721, 0.8152, 0.8278], ["O", 0.1236, 0.001, 0.8483], ["O", 0.7813, 0.3989, 0.8555], ["O", 0.6251, 0.2387, 0.9159], ["Ba", 0.847, 0.8956, 0.8568], ["Zr", 0.2314, 0.1205, 0.8886], ["N", 0.627, 0.554, 0.6647], ["Zr", 0.413, 0.8683, 0.7922], ["Zr", 0.7571, 0.7292, 0.6434], ["O", 0.336, 0.1907, 0.6159]]}, "definitions": "The barrier for holes is the channel's valence edge less the insulator's, and that for electrons is the insulator's conduction edge less the channel's. By our own rule, the glass's valence edge passes over one filled level for every 20 anions, which in oxides usually puts it 0.2 to 0.7 eV under the highest, and with nitrogen can put it further. Its conduction edge passes over up to as many empty levels that are spread over fewer than ten atoms.", "run_times": ["r²SCAN and HSE06 on the channel's crystal (8 atoms): 8 s on 16 vCPUs (Intel Xeon).", "melt, quench and vibrations of the glass with PET-MAD, 6 runs (97 atoms): 1,529 to 1,583 s each on 4 vCPUs (AMD EPYC).", "r²SCAN relaxation of the glass in the DFT code, 6 runs (97 atoms): 245 to 844 s each on 16 vCPUs (AMD EPYC, Intel Xeon).", "levels of the glass in the DFT code, once with HSE06 and twice with dielectric-dependent PBE0, 6 runs (97 atoms): 289 to 445 s each on 16 vCPUs (AMD EPYC).", "melt and quench of the insulator on the channel with PET-MAD, 10 runs (267 atoms): 1,017 to 1,585 s each on 16 vCPUs (AMD EPYC).", "r²SCAN relaxation of the stack in the DFT code, 10 runs (363 atoms): 269 to 613 s each on 16 vCPUs (AMD EPYC, Intel Xeon)."]}